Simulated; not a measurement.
{"formula": "TlBiHg2Br4", "space_group": "Cm", "property": "relaxed structure and formation energy", "method": {"name": "r²SCAN+rVV10", "program": "dft"}, "notes": ["The values with spin–orbit coupling rest on a further run, with no atom moved. All the others leave it out. In our tests on four compounds of Pb, formation energies lay 0.12 eV per atom below measured enthalpies on average without the coupling, and 0.03 below with it.", "The hull is built from a list of measured and predicted phases of these elements, in the same method. Most of those were relaxed by a learned potential and then loosely by DFT, which in a few left the potential's cell as it was.", "Without spin–orbit coupling, which lowers free atoms of Tl, Pb, Bi and Po, the cohesive energy is too high.", "A label such as Hg1 counts that element's sites, in the structure's order.", "Our list of phases has no other structure of this formula, so none was compared.", "Without spin–orbit coupling, the gap in r²SCAN+rVV10 of a compound of Pb, Bi or Po can be far wider than the real one, as it is in PbTe and Bi₂Te₃.", "With spin–orbit coupling a gap in r²SCAN+rVV10 is usually too narrow, so it needn't be nearer the real one than the gap without."], "caution": "Some of these results are doubtful; see the notes after them.", "structure": {"cell": {"a": 12.622, "b": 5.67, "c": 7.676, "beta": 105.41}, "sites": [["Tl", "2a", 0, 0, 0], ["Bi", "2a", 0.3931, 0, 0.3864], ["Hg", "2a", 0.2052, 0, 0.5674], ["Hg", "2a", 0.7611, 0, 0.7275], ["Br", "2a", 0.2621, 0, 0.0276], ["Br", "2a", 0.5067, 0, 0.7598], ["Br", "2a", 0.5824, 0, 0.2655], ["Br", "2a", 0.9172, 0, 0.3993]], "relaxed_in": "r²SCAN+rVV10", "before_relaxation": {"source": "a calculated one from the Alexandria database", "space_group": "Cm", "cell": {"a": 14.165, "b": 5.768, "c": 8.027, "beta": 109.12}, "sites": [["Tl", "2a", 0, 0, 0], ["Bi", "2a", 0.3834, 0, 0.4054], ["Hg", "2a", 0.2126, 0, 0.5843], ["Hg", "2a", 0.7513, 0, 0.7759], ["Br", "2a", 0.2392, 0, 0.0653], ["Br", "2a", 0.4991, 0, 0.7762], ["Br", "2a", 0.5439, 0, 0.2844], ["Br", "2a", 0.8917, 0, 0.432]]}}, "values": {"formation_energy_eV_per_atom": -0.568, "energy_above_hull_meV_per_atom": 97, "cohesive_energy_eV_per_atom": 2.11, "band_gap_eV": 0.64, "gap_is_direct": false, "least_direct_gap_eV": 1.44, "density_g_per_cm3": 7.11, "volume_Å3_per_atom": 33.1, "magnetic_order": "none", "formation_energy_with_spin_orbit_eV_per_atom": -0.492, "band_gap_with_spin_orbit_eV": 0.16, "least_direct_gap_with_spin_orbit_eV": 0.99, "dimensions_of_bonding": 3, "is_polar": true, "nearest_neighbours_Å": {"Bi–Br": 2.78, "Bi–Hg": 3.05, "Hg–Hg": 3.1, "Tl–Hg": 3.18}, "neighbours": {"Tl": "1 Hg at 3.18 Å and 6 Br (1 at 3.26, 2 at 3.40 and 3 at 3.49 Å) [2 more Br at 4.18 Å]", "Bi": "5 Br at 2.78 to 2.85 Å and 1 Hg at 3.05 Å", "Hg1": "1 Bi at 3.05 Å, 2 Hg at 3.10 Å and 1 Br at 3.41 Å [1 more Br at 3.52 Å]", "Hg2": "2 Hg at 3.10 Å, 1 Tl at 3.18 Å and 1 Br at 3.29 Å [4 more Br at 3.59 to 3.66 Å]", "Br1": "1 Bi at 2.81 Å, 1 Tl at 3.26 Å and 1 Hg at 3.41 Å", "Br2": "1 Bi at 2.84 Å, 1 Hg at 3.29 Å and 2 Tl at 3.40 Å", "Br3": "1 Bi at 2.78 Å and 2 Tl at 3.49 Å", "Br4": "2 Bi at 2.85 Å (168° apart) and 1 Tl at 3.49 Å"}, "lowest_mixture_of_other_formulas": [{"formula": "Tl2BiBr5", "space_group": "Pnma", "share_of_atoms": 0.5, "formation_energy_eV_per_atom": -0.925, "structure_is_by_analogy": true}, {"formula": "BiBr3", "space_group": "C2/m", "share_of_atoms": 0.25, "formation_energy_eV_per_atom": -0.814, "structure_is_from": "the Materials Project"}, {"formula": "Hg", "share_of_atoms": 0.25}], "energy_above_that_mixture_meV_per_atom": 97}, "notes_on_the_results": {"notes": ["DFT reaches this structure both by itself and after a learned potential has taken the relaxation's first steps. No distortion of lower symmetry was looked for, except any that an order of spins or orbitals brings, so the crystal may be unstable against one.", "With a gap as narrow as this crystal's, r²SCAN+rVV10 can put the wrong valley lowest, as it does in Ge.", "The crystal's relaxation moved far from the starting structure.", "Through its 6 Br, Tl shares edges with 2 Tl and 2 Bi, and corners with 3 Bi. Through its 5 Br, Bi shares edges with 2 Tl, and corners with 3 Tl and 2 Bi (Bi–Br–Bi 168°). That count leaves out Hg.", "The formation energy is relative to hcp Tl, rhombohedral Bi, solid Hg and solid Br₂.", "No moments survive from a start with parallel spins.", "The band gap is indirect, from the zone-boundary point k = (0, 0, 0.5) to the zone-boundary point k = (0.5, 0.5, −0.5). The least direct gap lies at a point near k = (0.01, 0.47, −0.03). Here k is in the reciprocal axes of the conventional cell."], "on_the_method": {"known_error": "On compounds with a large volume per atom in our tests, it missed measured formation enthalpies by 0.06 eV per atom and volumes by 1.7% on average. Its competing phases and elements may have used any of our builds. Put on one zero, their energies agreed within 0.13 meV per atom in nine of ten, but about one magnetic run in fifty ended in another state."}}, "run_times": {"relaxation_and_ground_state": ["The learned potential PET-MAD, first guess at the structure, which DFT may not use (8 atoms): 10 s on 4 vCPUs (Intel Xeon).", "r²SCAN+rVV10 single point, 3 runs (8 atoms): from 14 s to 17 s (both of those: 36 k-points, spin-polarised) on 4 vCPUs (Intel Xeon), summing to 46 s.", "r²SCAN+rVV10 single point, 2 runs (8 atoms, 240 k-points): 9 to 55 s each on 16 vCPUs (Intel Xeon).", "r²SCAN+rVV10 relaxation, 3 runs (8 atoms): from 12 s (36 k-points, 7 steps) to 18 s (162 k-points, 5 steps) on 16 vCPUs (Intel Xeon), summing to 48 s.", "r²SCAN+rVV10 relaxation (8 atoms, 36 k-points, 5 steps): 21 s on 4 vCPUs (Intel Xeon).", "r²SCAN+rVV10 single point with band energies (8 atoms, 96 k-points, bands at 156 k-points): 14 s on 16 vCPUs (Intel Xeon).", "r²SCAN+rVV10 single point with band energies, 3 runs (8 atoms, 96 k-points): from 18 s (bands at 15 k-points) to 28 s (bands at 35 k-points) on 4 vCPUs (Intel Xeon), summing to 72 s.", "r²SCAN+rVV10+SOC single point with band energies, 2 runs (8 atoms, 50 k-points): 11 s (bands at 12 k-points) and 23 s (with a search for the band edges over many further k-points) on 16 vCPUs (Intel Xeon).", "Together these used 53 vCPU-minutes."]}}